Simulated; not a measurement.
{"formula": "MgTe", "space_group": "P6_3/mmc", "property": "point defect", "of": {"defect": "interstitial Li"}, "method": {"name": "HSE06 supercell at one k-point, with the atoms held where r²SCAN+rVV10 left them after a search in PBEsol, and corrected for its size", "program": "VASP 6.6.1, with our DFT code for the band gap and the permittivities, and pydefect 0.10.1 for the correction", "known_error": "This sort of defect wasn't checked systematically, but donors' levels deeper than 0.1 eV were 0.3 eV from measured ones on average, and anion vacancies' 0.5 eV."}, "notes": ["Charges from +1 to −1 were calculated, in a supercell of 48 atoms whose images lie 10.8 Å apart. There, at one mean-value k-point, away from Γ, VASP relaxed six defect structures with PBEsol, and then, with r²SCAN+rVV10, the best at each charge that the defect held. A relaxation stops, often at its first step in the second functional, once it is predicted to gain under 4 meV more in the first or 8 meV in the second, and that gain is counted. One that runs out of steps may have up to 50 meV left. The size correction (after Kumagai and Oba) uses a static permittivity of 16.5 to 19.9 by axis.", "Only the nearest neighbours are listed, so longer bonds may be left out.", "A shallow level's depth isn't the hybrid's own, since the model takes its mass and permittivity from the study in r²SCAN.", "The remaining notes are on the crystal's structure and ground state.", "The gap in r²SCAN+rVV10 is typically 20 to 30% too narrow, by our tests.", "With spin–orbit coupling a gap in r²SCAN+rVV10 is usually too narrow, so it needn't be nearer the real one than the gap without."], "caution": "Some of these results are doubtful; see the notes after them.", "values": {"host_band_gap_eV": 1.51, "stable_charges": [1, 0], "transition_levels": [{"charges": "+1/0", "above_valence_band_eV": 1.5, "below_conduction_band_eV": 0.01, "kind": "shallow donor"}]}, "structure": {"cell": {"a": 4.191, "c": 6.839}, "sites": [["Mg", "2a", 0, 0, 0], ["Te", "2c", "1/3", "2/3", 0.25]], "relaxed_in": "r²SCAN+rVV10", "starting_structure": "a calculated one from the Open Quantum Materials Database"}, "ground_state": {"method": "r²SCAN+rVV10", "program": "our DFT code", "energy_above_hull_meV_per_atom": 23, "magnetic_order": "none"}, "notes_on_the_results": {"notes": ["VASP then ran HSE06 on two of the defect's structures and on the perfect cell, with the atoms held. Those are the states that were stable in r²SCAN or might become so, and the hybrid hasn't tested any other charge. The valence-band top is the perfect cell's highest level, moved by r²SCAN's step from its k-point to the true top, and the gap of 1.5 eV is HSE06's by our DFT code. These values leave out spin–orbit coupling, which narrows the ground state's gap by 0.25 eV.", "As the Fermi level rises through the gap, the defect's charge goes from +1 to 0. (+1/0) is shallow: no deeper state of its electron was found, and a hydrogen-like model with a calculated band mass of 0.29 free-electron masses binds it by roughly 0.013 eV. No negative state was found to be stable in the gap.", "Counting from the valence-band top, the study from r²SCAN+rVV10's energies, in the same gap, has (+1/0) shallow, about 0.013 eV from the conduction-band bottom by a hydrogen-like model.", "At a charge of +1, it has 4 Te at 2.57 to 2.76 Å and 3 Mg at 2.89 Å.", "In HSE06 some of the charge is in a band at a charge of 0, so that state is left out.", "These further numbers aren't settled. A state at a charge of 0 isn't counted, since some of the charge is in a band. If it is counted, then by HSE06's own states, at +1 and 0, (+1/0) lies 0.52 eV inside the conduction band. The energy of so spread an electron depends on the cell. At its one k-point, the perfect crystal's lowest empty level lies 0.81 eV above the conduction-band bottom, and the electron gains up to 0.10 eV by exchange with itself.", "The remaining notes are on the crystal's structure and ground state.", "The crystal lies 23 meV per atom above another structure of this formula, a measured one (COD 1538744) in space group P6_3mc."]}, "run_times": {"this_property": ["Our DFT code, r²SCAN single point, 2 runs (4 atoms): 4 s (144 k-points) and 6 s (486 k-points) on 4 vCPUs (AMD EPYC).", "Our DFT code, r²SCAN single point with band energies, 3 runs (4 atoms): from 3 s (144 k-points, bands at 21 k-points) to 7 s (144 k-points, bands at 65 k-points) on 4 vCPUs (AMD EPYC), summing to 15 s.", "Our DFT code, HSE06 single point with band energies (4 atoms, 196 k-points, bands at 2 k-points): 23 s on 16 vCPUs (AMD EPYC).", "Our DFT code, r²SCAN DFPT Γ-point phonons, permittivity and Born charges with their ground state (4 atoms, 196 k-points, 600-point k-mesh for the density and further k-points of its own for the field's response): 49 s on 4 vCPUs (AMD EPYC).", "pydefect, finite-size charge corrections, 7 runs: 2 to 3 s each on 4 vCPUs, summing to 18 s.", "Its runs, timed or not, include those on the perfect crystal, and the semilocal search for the defect's structures."]}}